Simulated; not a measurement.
{"formula": "NaBaTbBr6", "space_group": "P-31c", "property": "vacancy", "of": {"defect": "Br vacancy", "charge": 0}, "method": {"name": "r²SCAN+rVV10 supercell, relaxed in a fixed cell", "program": "our DFT code", "known_error": "In 25 pure metals the vacancy's energy was 0.3 eV from the measured one on average and up to 1.1 eV off, and five vacancies other than O's in compounds with a gap were 0.2 to 1.1 eV too low; no alloy or metallic compound was checked, and of magnetic compounds only two oxides, whose O vacancies were 0.3 and 0.9 eV too high."}, "notes": ["Only the neutral defect was calculated, though in a crystal with a gap a charged one may cost less.", "The remaining notes are on the crystal's structure and ground state.", "Tb is calculated as trivalent, with its 4f electrons held in the core, so their moment and levels are left out. Its PAW file is pslibrary's, regenerated with an added f projector that was set by agreement with VASP.", "The gap in r²SCAN+rVV10 is usually too narrow, but the 4f levels that are left out, above all Pr's and Tb's, can really lie inside a wide gap, and make the real one narrower still."], "values": {"formation_energy_with_its_atom_put_in_its_element_eV": null, "element_as": null, "change_of_net_moment_without_4f_moments_muB": null}, "structure": {"cell": {"a": 7.362, "c": 13.596}, "sites": [["Na", "2c", "1/3", "2/3", 0.25], ["Ba", "2b", 0, 0, 0], ["Tb", "2d", "2/3", "1/3", 0.25], ["Br", "12i", 0.0112, 0.3684, 0.6308]], "relaxed_in": "r²SCAN+rVV10", "starting_structure": "a calculated one from the Alexandria database"}, "ground_state": {"method": "r²SCAN+rVV10", "program": "our DFT code", "energy_above_hull_meV_per_atom": 46, "magnetic_order_without_4f_moments": "none"}, "notes_on_the_results": {"notes": ["Its energy isn't settled. Of the 56 atoms over 5.0 Å away, it moves 11 by more than the 0.5 Å that is allowed. The largest such move is Br's 1.43 Å, so the supercell may be too small for it, or the crystal unstable. In a supercell of 72 atoms that repeats every 13.6 Å, the calculation gave 4.06 eV for the vacancy, against solid Br₂ (space group Cmce). The cell's net moment changed by 1.00 μB. A lone vacancy's energy in this crystal may be very different, so nothing here counts as a value. A learned potential (PET-OMat) gave DFT its first guess."]}, "run_times": {"this_property": ["The learned potential PET-OMat, relaxations of a supercell with a vacancy (71 atoms, 1 defect position): 52 s on 16 vCPUs (AMD EPYC).", "Our DFT code, r²SCAN+rVV10 relaxation in a fixed cell, 5 runs (3 k-points): from 43 s (72 atoms, 11 steps) to 1.7 min (71 atoms, spin-polarised, 6 steps) on 16 vCPUs, summing to 4.9 min.", "Our DFT code, r²SCAN+rVV10 single point, 7 runs: from 43 s to 81 s (both of those: 71 atoms, 3 k-points, spin-polarised) on 16 vCPUs, summing to 6.4 min.", "Our DFT code, r²SCAN+rVV10 single point, 2 runs (18 atoms): 11 s (12 k-points) and 15 s (32 k-points) on 4 vCPUs (Intel Xeon).", "Together these used 3.3 vCPU-hours.", "Its runs, timed or not, include those on the perfect crystal, but not any shared ones behind its element's energy."]}}